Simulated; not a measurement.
{"formula": "C9H11N3O2S", "space_group": "Cc", "property": "electric field gradients and quadrupole couplings", "method": {"name": "r²SCAN+rVV10", "program": "dft", "known_error": "In our tests on 74 crystals, 83 quadrupole couplings of various elements lay typically 10% from the measured ones, and within 25% four times in five, though small ones can be far off."}, "notes": ["The gradients are for atoms at rest. Vzz is the tensor's principal value of largest size. A coupling is the size of eQVzz/h, for the isotope's tabulated quadrupole moment Q (Stone, IAEA, INDC(NDS)-0833, 2021). A site's number counts its element's sites in the structure's order.", "Our tests had no ²H, and no ¹⁴N in a molecule. Where water or a CH₃, NH₃ or NH₄ group turns, a measured coupling is an average, and can be far smaller.", "The remaining notes are on the crystal's structure and ground state.", "In a crystal of molecules, the gap in r²SCAN+rVV10 was typically 35 to 45% narrower than by G₀W₀ in our tests."], "caution": "Some of these results are doubtful; see the notes after them.", "structure": {"cell": {"a": 17.499, "b": 4.653, "c": 12.188, "beta": 106.96}, "sites": [["C", "4a", 0, 0.0094, 0], ["C", "4a", 0.0726, 0.2858, 0.3969], ["C", "4a", 0.2079, 0.4134, 0.246], ["C", "4a", 0.2365, 0.3608, 0.1521], ["C", "4a", 0.2439, 0.38, 0.8248], ["C", "4a", 0.3003, 0.4821, 0.637], ["C", "4a", 0.3091, 0.2187, 0.8132], ["C", "4a", 0.3355, 0.2709, 0.716], ["C", "4a", 0.348, 0.02, 0.9016], ["H", "4a", 0.056, 0.3641, 0.3089], ["H", "4a", 0.0701, 0.4597, 0.4555], ["H", "4a", 0.1339, 0.2042, 0.4199], ["H", "4a", 0.1575, 0.2898, 0.2539], ["H", "4a", 0.1611, 0.056, 0.0976], ["H", "4a", 0.2217, 0.3367, 0.8976], ["H", "4a", 0.3226, 0.4773, 0.0644], ["H", "4a", 0.3268, -0.0122, 0.4775], ["H", "4a", 0.4151, -0.0204, 0.7617], ["H", "4a", 0.435, 0.2236, 0.5697], ["H", "4a", 0.4876, 0.4601, 0.3298], ["O", "4a", 0.2031, 0.1576, 0.0738], ["O", "4a", 0.396, 0.1164, 0.6974], ["N", "4a", 0.0166, 0.0624, 0.4036], ["N", "4a", 0.4077, 0.139, 0.3961], ["N", "4a", 0.4432, 0.2904, 0.4941], ["S", "4a", 0.047, 0.1398, 0.6293]], "relaxed_in": "r²SCAN+rVV10", "starting_structure": "a measured one from the Crystallography Open Database"}, "values": {"sites": {"C1": {"Vzz_1e21_V_per_m2": 2.25, "asymmetry": 0.7}, "C2": {"Vzz_1e21_V_per_m2": 3.45, "asymmetry": 0.17}, "C3": {"Vzz_1e21_V_per_m2": 1.72, "asymmetry": 0.38}, "C4": {"Vzz_1e21_V_per_m2": -3.73, "asymmetry": 0.16}, "C5": {"Vzz_1e21_V_per_m2": 3.08, "asymmetry": 0.23}, "C6": {"Vzz_1e21_V_per_m2": 1.01, "asymmetry": 0.27}, "C7": {"Vzz_1e21_V_per_m2": 0.97, "asymmetry": 0.9}, "C8": {"Vzz_1e21_V_per_m2": -3.53, "asymmetry": 0.0}, "C9": {"Vzz_1e21_V_per_m2": 2.69, "asymmetry": 0.51}, "H1": {"Vzz_1e21_V_per_m2": 2.73, "asymmetry": 0.08, "isotope": "2H", "quadrupole_coupling_size_MHz": 0.189, "highest_NQR_line_MHz": 0.145}, "H2": {"Vzz_1e21_V_per_m2": 2.76, "asymmetry": 0.07, "isotope": "2H", "quadrupole_coupling_size_MHz": 0.191, "highest_NQR_line_MHz": 0.146}, "H3": {"Vzz_1e21_V_per_m2": 2.69, "asymmetry": 0.07, "isotope": "2H", "quadrupole_coupling_size_MHz": 0.186, "highest_NQR_line_MHz": 0.143}, "H4": {"Vzz_1e21_V_per_m2": 2.9, "asymmetry": 0.1, "isotope": "2H", "quadrupole_coupling_size_MHz": 0.2, "highest_NQR_line_MHz": 0.155}, "H5": {"Vzz_1e21_V_per_m2": 3.32, "asymmetry": 0.15, "isotope": "2H", "quadrupole_coupling_size_MHz": 0.23, "highest_NQR_line_MHz": 0.181}, "H6": {"Vzz_1e21_V_per_m2": 2.78, "asymmetry": 0.07, "isotope": "2H", "quadrupole_coupling_size_MHz": 0.192, "highest_NQR_line_MHz": 0.147}, "H7": {"Vzz_1e21_V_per_m2": 2.92, "asymmetry": 0.1, "isotope": "2H", "quadrupole_coupling_size_MHz": 0.201, "highest_NQR_line_MHz": 0.156}, "H8": {"Vzz_1e21_V_per_m2": 2.61, "asymmetry": 0.1, "isotope": "2H", "quadrupole_coupling_size_MHz": 0.181, "highest_NQR_line_MHz": 0.14}, "H9": {"Vzz_1e21_V_per_m2": 3.01, "asymmetry": 0.2, "isotope": "2H", "quadrupole_coupling_size_MHz": 0.208, "highest_NQR_line_MHz": 0.166}, "H10": {"Vzz_1e21_V_per_m2": 3.05, "asymmetry": 0.22, "isotope": "2H", "quadrupole_coupling_size_MHz": 0.21, "highest_NQR_line_MHz": 0.169}, "H11": {"Vzz_1e21_V_per_m2": 3.54, "asymmetry": 0.17, "isotope": "2H", "quadrupole_coupling_size_MHz": 0.245, "highest_NQR_line_MHz": 0.194}, "O1": {"Vzz_1e21_V_per_m2": 14.8, "asymmetry": 0.69, "isotope": "17O", "quadrupole_coupling_size_MHz": 9.13, "highest_NQR_line_MHz": 2.54}, "O2": {"Vzz_1e21_V_per_m2": 14.1, "asymmetry": 0.71, "isotope": "17O", "quadrupole_coupling_size_MHz": 8.7, "highest_NQR_line_MHz": 2.41}, "N1": {"Vzz_1e21_V_per_m2": -8.29, "asymmetry": 0.21, "Vzz_axis": "at 89° to the line to its nearest atom, an H", "isotope": "14N", "quadrupole_coupling_size_MHz": 4.1, "highest_NQR_line_MHz": 3.29}, "N2": {"Vzz_1e21_V_per_m2": -8.41, "asymmetry": 0.86, "Vzz_axis": "at 40° to its shortest bond (to C)", "isotope": "14N", "quadrupole_coupling_size_MHz": 4.15, "highest_NQR_line_MHz": 4.01}, "N3": {"Vzz_1e21_V_per_m2": -9.53, "asymmetry": 0.63, "Vzz_axis": "at 85° to the line to its nearest atom, an H", "isotope": "14N", "quadrupole_coupling_size_MHz": 4.71, "highest_NQR_line_MHz": 4.28}, "S": {"Vzz_1e21_V_per_m2": 21.8, "asymmetry": 0.61, "isotope": "33S", "quadrupole_coupling_size_MHz": 36.5, "highest_NQR_line_MHz": 19.4}}}, "ground_state": {"method": "r²SCAN+rVV10", "program": "dft", "energy_above_hull_meV_per_atom": 220, "magnetic_order": "none"}, "notes_on_the_results": {"notes": ["By Löwdin's projections, N1's p orbital along the axis of Vzz holds 1.61 electrons, and the two across it 1.23 each on average; N2's p orbital along the axis of Vzz holds 1.52 electrons, and the two across it 1.15 each on average; N3's p orbital along the axis of Vzz holds 1.59 electrons, and the two across it 1.17 each on average. These counts move charge from anions to cations, so they compare only between sites with like neighbours, and to about 0.03 electron. In our tests such counts followed large changes of a gradient, but not always those of about 10%.", "Where the asymmetry is near 1, Vzz's sign and axis say little."]}, "run_times": {"this_property": ["r²SCAN+rVV10 single point with electric field gradients (52 atoms, 96 k-points): 26 s on 16 vCPUs (AMD EPYC).", "r²SCAN+rVV10 single point (52 atoms, 96 k-points): 55 s on 16 vCPUs (Intel Xeon).", "Together these used 22 vCPU-minutes."]}}